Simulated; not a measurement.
{"formula": "C20H13BrO2S", "space_group": "P-1", "property": "effective masses", "method": {"name": "r²SCAN+rVV10 without spin–orbit coupling or phonons, as the bare bands' conductivity masses, averaged over each edge's carriers at 300 K", "program": "The DFT code and BoltzTraP2 26.3.1"}, "notes": ["A carrier's mass is the harmonic mean over directions.", "The distance to the next band is the least at one k-point, among the states within 0.1 eV of the edge.", "Coordinates of k are in the reciprocal axes of the conventional cell.", "The remaining notes are on the crystal's structure and ground state.", "In a crystal of molecules, the gap in r²SCAN+rVV10 was typically 35 to 45% narrower than by G₀W₀ in our tests."], "structure": {"cell": {"a": 8.174, "b": 9.217, "c": 11.513, "alpha": 73.38, "beta": 83.54, "gamma": 68.18}, "sites": [["C", "2i", -0.01, -0.0019, 0.193], ["C", "2i", 0.0217, 0.5578, 0.6903], ["C", "2i", 0.0548, 0.9285, 0.7124], ["C", "2i", 0.0767, 0.3018, 0.2767], ["C", "2i", 0.1089, 0.5169, 0.1368], ["C", "2i", 0.1422, 0.0218, 0.86], ["C", "2i", 0.1398, 0.5205, 0.5906], ["C", "2i", 0.1505, 0.6422, 0.4876], ["C", "2i", 0.161, 0.348, 0.1632], ["C", "2i", 0.1686, 0.6097, 0.0374], ["C", "2i", 0.2264, 0.8788, 0.6674], ["C", "2i", 0.2466, 0.3593, 0.5964], ["C", "2i", 0.2667, 0.604, 0.3944], ["C", "2i", 0.2738, 0.2669, 0.0829], ["C", "2i", 0.2843, 0.5285, 0.9593], ["C", "2i", 0.3146, 0.9701, 0.8176], ["C", "2i", 0.357, 0.8997, 0.7211], ["C", "2i", 0.3328, 0.3606, 0.983], ["C", "2i", 0.3632, 0.3219, 0.503], ["C", "2i", 0.3744, 0.4442, 0.4017], ["H", "2i", 0.0654, 0.7671, 0.4788], ["H", "2i", 0.1115, 0.079, 0.9339], ["H", "2i", 0.1262, 0.957, 0.1629], ["H", "2i", 0.1303, 0.7394, 0.0206], ["H", "2i", 0.2388, 0.2638, 0.6749], ["H", "2i", 0.2734, 0.7003, 0.3162], ["H", "2i", 0.2576, 0.8246, 0.5918], ["H", "2i", 0.3142, 0.1372, 0.0992], ["H", "2i", 0.3369, 0.5953, 0.8808], ["H", "2i", 0.4155, 0.9887, 0.8581], ["H", "2i", 0.4474, 0.1965, 0.5115], ["H", "2i", 0.4665, 0.4166, 0.3287], ["H", "2i", 0.4915, 0.8642, 0.6876], ["O", "2i", -0.004, 0.5734, 0.2235], ["O", "2i", 0.2869, -0.0025, 0.317], ["S", "2i", 0.1131, 0.0979, 0.3588], ["Br", "2i", 0.5099, 0.7439, 0.1277]], "relaxed_in": "r²SCAN+rVV10", "starting_structure": "a measured one from the Crystallography Open Database"}, "values": {"electron_mass_mₑ": 6.0, "electron_masses_by_direction_mₑ": {"at 16° from [11−1]": 3.6, "at 10° from [1−10]": 7.7, "at 14° from [101]": 11}, "electron_density_of_states_mass_mₑ": 6.5, "effective_density_of_conduction_states_at_300_K_per_cm3": 4.1e+20, "conduction_bottom_at": "near k = (0.07, 0.47, −0.16)", "distance_to_the_next_conduction_band_eV": 0.0, "hole_mass_mₑ": 5.2, "hole_masses_by_direction_mₑ": {"at 10° from c": 2.3, "at 8° from [110]": 10, "at 15° from [1−10]": 24}, "hole_density_of_states_mass_mₑ": 7.0, "effective_density_of_valence_states_at_300_K_per_cm3": 4.7e+20, "valence_top_at": "near k = (0.23, 0.03, 0.06)", "distance_to_the_next_valence_band_eV": 0.15}, "ground_state": {"method": "r²SCAN+rVV10", "program": "dft", "energy_above_hull_meV_per_atom": 247, "magnetic_order": "none"}, "notes_on_the_results": {"notes": ["The remaining notes are on the crystal's structure and ground state.", "Its volume ends 7% smaller than in the measured structure from which it began. The calculation leaves out thermal and zero-point expansion."], "on_the_method": {"known_error": "We have no test on crystals of molecules or on bands as narrow as its electrons' and holes', whose masses depend strongly on the functional, and whose real carriers often hop as small polarons."}}, "run_times": {"this_property": ["r²SCAN+rVV10 single point with band energies, 6 runs (74 atoms, 18 k-points): from 18 s (bands at 2 k-points) to 4.2 min (bands at 320 k-points) on 16 vCPUs (Intel Xeon), summing to 11 min.", "BoltzTraP2, band interpolation and Boltzmann transport (74 atoms, 4 bands, 533 irreducible k-points): 4 s on 4 vCPUs (AMD EPYC).", "Together these used 2.9 vCPU-hours."]}}